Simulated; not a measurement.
{"material": "amorphous In₀.₅Y₀.₅O₁.₂₉N₀.₁₄ on GaN", "family": "amorphous insulators on GaN and silicon carbide", "design": {"channel": "GaN", "host": "In", "guest": "Y", "share": 0.5, "nitrogen": 0.1}, "what": "one periodic stack of amorphous In₀.₅Y₀.₅O₁.₂₉N₀.₁₄ and GaN(0001), with two interfaces", "formula": "Ga120In24Y24H18N128O69", "method": "Quenched from the melt with the learned potential PET-MAD, and partly relaxed in r²SCAN with the channel's inner planes held. The barriers use this stack's line-up, HSE06 edges for the channel, and dielectric-dependent PBE0 edges for the vibrating glass. The channel is two mirrored halves, whose backs are capped with hydrogen and face each other across a gap.", "check_against_measurements": {"summary": "Barriers for holes were compared with 18 photoemission values from three groups, mostly of simple oxides on GaN. A change of insulator within one group's values was 0.63 eV off, against 1.03 eV for predicting no change, but among the metal oxides alone it was hardly better than predicting no change. Barriers for electrons failed the same check (1.6 eV off, no better than no change), and oxynitrides, the interface's own dipole and the other properties are unchecked.", "properties": {"barrier for holes": {"bar": "missed, with an error in a change of 0.63 eV, where 0.5 was allowed and predicting no change gives 1.03", "least_change_taken_as_resolved": "0.65 eV"}}, "failed": {"barrier for electrons": "an error in a change of 1.63 eV, against a bar of 0.50 and 1.60 for predicting no change"}}, "known_limit": "Against 12 measured cases on GaN and SiC, ten of this method's conduction edges were within about 0.8 eV, as often high as low. MgO's was about 3 eV too low, and that of an oxide of Al and Ti 1.5 eV too high. So a change in the barrier for electrons between insulators was no better than predicting none.", "caveats": ["By our own rule, a cell is partly crystallised if its cations' strongest Bragg peak is over half a perfect crystal's. Glassy ones have 0.15 to 0.4 of it, and some lie between.", "The hybrid's gaps of these glasses can miss those of real films by about 2 eV either way. Silica's is 9.9 eV against a measured 8.9 (Afanas'ev and Stesmans, 2000), and MgO's barriers on GaN are 2.3 eV for holes and 0.1 for electrons, against a measured 1.2 and 2.8 (Supardan and colleagues, 2019)."], "quench_ps": 13.8, "partly_crystallised": false, "strongest_bragg_peak_of_the_cations": 0.283, "barriers_ev": {"electrons": -0.804, "holes": 1.066}, "r2scan_gap_at_one_k_point_ev": 1.166, "largest_force_left_ev_angstrom": 0.095, "structure_from_learned_potential": {"lattice_angstrom": [[9.567, 5.524, 0.0], [-9.567, 5.524, 0.0], [0.0, 0.0, 48.745]], "sites_fractional": [["Ga", 0.0049, 0.5054, 0.5769], ["Ga", 0.1703, 0.8394, 0.5759], ["Ga", 0.9991, 0.0012, 0.5747], ["Ga", 0.1679, 0.3354, 0.5762], ["Ga", 0.3372, 0.6732, 0.5741], ["Ga", 0.3413, 0.1702, 0.5746], ["Ga", 0.5029, 0.5003, 0.5745], ["Ga", 0.668, 0.8356, 0.5753], ["Ga", 0.5049, 0.0024, 0.5789], ["Ga", 0.6756, 0.3394, 0.5784], ["Ga", 0.8379, 0.6714, 0.575], ["Ga", 0.8359, 0.1709, 0.5762], ["N", 0.1683, 0.6711, 0.5626], ["N", 0.3397, 0.0019, 0.563], ["N", 0.1704, 0.1692, 0.5629], ["N", 0.3346, 0.5022, 0.5625], ["N", 0.5037, 0.8394, 0.5624], ["N", 0.5074, 0.3363, 0.5623], ["N", 0.6702, 0.6693, 0.5622], ["N", 0.8344, 0.0034, 0.5622], ["N", 0.668, 0.1688, 0.5635], ["N", 0.8391, 0.505, 0.563], ["N", 0.0033, 0.8368, 0.5621], ["N", 0.0029, 0.3379, 0.563], ["Ga", 0.1661, 0.6669, 0.5226], ["Ga", 0.3349, 0.9999, 0.5228], ["Ga", 0.1673, 0.1672, 0.5226], ["Ga", 0.3332, 0.5, 0.5224], ["Ga", 0.5008, 0.8352, 0.5225], ["Ga", 0.5018, 0.3337, 0.5225], ["Ga", 0.6673, 0.6672, 0.5223], ["Ga", 0.8333, 0.0007, 0.5224], ["Ga", 0.6661, 0.1666, 0.5234], ["Ga", 0.8336, 0.4998, 0.5229], ["Ga", 0.0006, 0.8336, 0.5222], ["Ga", 0.0001, 0.3339, 0.5228], ["N", 0.0, 0.5, 0.5092], ["N", 0.1667, 0.8333, 0.5092], ["N", 0.0, 0.0, 0.5092], ["N", 0.1667, 0.3333, 0.5092], ["N", 0.3333, 0.6667, 0.5092], ["N", 0.3333, 0.1667, 0.5092], ["N", 0.5, 0.5, 0.5092], ["N", 0.6667, 0.8333, 0.5092], ["N", 0.5, 0.0, 0.5092], ["N", 0.6667, 0.3333, 0.5092], ["N", 0.8333, 0.6667, 0.5092], ["N", 0.8333, 0.1667, 0.5092], ["Ga", 0.0, 0.5, 0.469], ["Ga", 0.1667, 0.8333, 0.469], ["Ga", 0.0, 0.0, 0.469], ["Ga", 0.1667, 0.3333, 0.469], ["Ga", 0.3333, 0.6667, 0.469], ["Ga", 0.3333, 0.1667, 0.469], ["Ga", 0.5, 0.5, 0.469], ["Ga", 0.6667, 0.8333, 0.469], ["Ga", 0.5, 0.0, 0.469], ["Ga", 0.6667, 0.3333, 0.469], ["Ga", 0.8333, 0.6667, 0.469], ["Ga", 0.8333, 0.1667, 0.469], ["N", 0.1667, 0.6667, 0.4559], ["N", 0.3333, 1.0, 0.4559], ["N", 0.1667, 0.1667, 0.4559], ["N", 0.3333, 0.5, 0.4559], ["N", 0.5, 0.8333, 0.4559], ["N", 0.5, 0.3333, 0.4559], ["N", 0.6667, 0.6667, 0.4559], ["N", 0.8333, 1.0, 0.4559], ["N", 0.6667, 0.1667, 0.4559], ["N", 0.8333, 0.5, 0.4559], ["N", 0.0, 0.8333, 0.4559], ["N", 1.0, 0.3333, 0.4559], ["Ga", 0.1667, 0.6667, 0.4158], ["Ga", 0.3333, 1.0, 0.4158], ["Ga", 0.1667, 0.1667, 0.4158], ["Ga", 0.3333, 0.5, 0.4158], ["Ga", 0.5, 0.8333, 0.4158], ["Ga", 0.5, 0.3333, 0.4158], ["Ga", 0.6667, 0.6667, 0.4158], ["Ga", 0.8333, 1.0, 0.4158], ["Ga", 0.6667, 0.1667, 0.4158], ["Ga", 0.8333, 0.5, 0.4158], ["Ga", 0.0, 0.8333, 0.4158], ["Ga", 1.0, 0.3333, 0.4158], ["N", 0.0, 0.5, 0.4026], ["N", 0.1667, 0.8333, 0.4026], ["N", 0.0, 0.0, 0.4026], ["N", 0.1667, 0.3333, 0.4026], ["N", 0.3333, 0.6667, 0.4026], ["N", 0.3333, 0.1667, 0.4026], ["N", 0.5, 0.5, 0.4026], ["N", 0.6667, 0.8333, 0.4026], ["N", 0.5, 0.0, 0.4026], ["N", 0.6667, 0.3333, 0.4026], ["N", 0.8333, 0.6667, 0.4026], ["N", 0.8333, 0.1667, 0.4026], ["Ga", 0.0, 0.5, 0.3625], ["Ga", 0.1667, 0.8333, 0.3625], ["Ga", 0.0, 0.0, 0.3625], ["Ga", 0.1667, 0.3333, 0.3625], ["Ga", 0.3333, 0.6667, 0.3625], ["Ga", 0.3333, 0.1667, 0.3625], ["Ga", 0.5, 0.5, 0.3625], ["Ga", 0.6667, 0.8333, 0.3625], ["Ga", 0.5, 0.0, 0.3625], ["Ga", 0.6667, 0.3333, 0.3625], ["Ga", 0.8333, 0.6667, 0.3625], ["Ga", 0.8333, 0.1667, 0.3625], ["N", 0.1667, 0.6667, 0.3493], ["N", 0.3333, 1.0, 0.3493], ["N", 0.1667, 0.1667, 0.3493], ["N", 0.3333, 0.5, 0.3493], ["N", 0.5, 0.8333, 0.3493], ["N", 0.5, 0.3333, 0.3493], ["N", 0.6667, 0.6667, 0.3493], ["N", 0.8333, 1.0, 0.3493], ["N", 0.6667, 0.1667, 0.3493], ["N", 0.8333, 0.5, 0.3493], ["N", 0.0, 0.8333, 0.3493], ["N", 1.0, 0.3333, 0.3493], ["H", 0.3333, 1.0, 0.3284], ["H", 0.1667, 0.1667, 0.3284], ["H", 0.3333, 0.5, 0.3284], ["H", 0.5, 0.8333, 0.3284], ["H", 0.6667, 0.6667, 0.3284], ["H", 0.6667, 0.1667, 0.3284], ["H", 0.8333, 0.5, 0.3284], ["H", 0.0, 0.8333, 0.3284], ["H", 1.0, 0.3333, 0.3284], ["Ga", 0.0064, 0.4985, 0.0024], ["Ga", 0.1562, 0.831, 0.9981], ["Ga", 0.9818, 0.9855, 0.0008], ["Ga", 0.1621, 0.3239, 0.9996], ["Ga", 0.338, 0.669, 0.0061], ["Ga", 0.3361, 0.162, 0.9993], ["Ga", 0.4946, 0.4996, 0.9979], ["Ga", 0.6914, 0.8403, 0.9988], ["Ga", 0.4996, 0.0027, 0.9973], ["Ga", 0.681, 0.3652, 0.997], ["Ga", 0.8259, 0.6651, 0.9971], ["Ga", 0.8303, 0.1712, 0.0017], ["N", 0.1721, 0.672, 0.0131], ["N", 0.3304, 0.9925, 0.0122], ["N", 0.1626, 0.1566, 0.0119], ["N", 0.3274, 0.4957, 0.0129], ["N", 0.5111, 0.8369, 0.0104], ["N", 0.5011, 0.3366, 0.0117], ["N", 0.6601, 0.6626, 0.0128], ["N", 0.8314, 0.0096, 0.016], ["N", 0.6619, 0.1771, 0.0107], ["N", 0.8461, 0.5065, 0.0151], ["N", 0.9945, 0.8261, 0.0143], ["N", 0.0026, 0.3311, 0.0142], ["Ga", 0.1657, 0.668, 0.0537], ["Ga", 0.3326, 0.9985, 0.0524], ["Ga", 0.1658, 0.1643, 0.0525], ["Ga", 0.333, 0.4977, 0.0536], ["Ga", 0.5045, 0.8365, 0.0528], ["Ga", 0.5011, 0.3339, 0.0522], ["Ga", 0.6665, 0.6659, 0.0526], ["Ga", 0.8334, 0.0011, 0.0545], ["Ga", 0.6656, 0.1692, 0.0518], ["Ga", 0.8339, 0.5006, 0.0537], ["Ga", 0.9989, 0.8312, 0.0533], ["Ga", 0.0003, 0.3327, 0.0537], ["N", 0.0, 0.5, 0.0664], ["N", 0.1667, 0.8333, 0.0664], ["N", 0.0, 0.0, 0.0664], ["N", 0.1667, 0.3333, 0.0664], ["N", 0.3333, 0.6667, 0.0664], ["N", 0.3333, 0.1667, 0.0664], ["N", 0.5, 0.5, 0.0664], ["N", 0.6667, 0.8333, 0.0664], ["N", 0.5, 0.0, 0.0664], ["N", 0.6667, 0.3333, 0.0664], ["N", 0.8333, 0.6667, 0.0664], ["N", 0.8333, 0.1667, 0.0664], ["Ga", 0.0, 0.5, 0.1066], ["Ga", 0.1667, 0.8333, 0.1066], ["Ga", 0.0, 0.0, 0.1066], ["Ga", 0.1667, 0.3333, 0.1066], ["Ga", 0.3333, 0.6667, 0.1066], ["Ga", 0.3333, 0.1667, 0.1066], ["Ga", 0.5, 0.5, 0.1066], ["Ga", 0.6667, 0.8333, 0.1066], ["Ga", 0.5, 0.0, 0.1066], ["Ga", 0.6667, 0.3333, 0.1066], ["Ga", 0.8333, 0.6667, 0.1066], ["Ga", 0.8333, 0.1667, 0.1066], ["N", 0.1667, 0.6667, 0.1197], ["N", 0.3333, 1.0, 0.1197], ["N", 0.1667, 0.1667, 0.1197], ["N", 0.3333, 0.5, 0.1197], ["N", 0.5, 0.8333, 0.1197], ["N", 0.5, 0.3333, 0.1197], ["N", 0.6667, 0.6667, 0.1197], ["N", 0.8333, 1.0, 0.1197], ["N", 0.6667, 0.1667, 0.1197], ["N", 0.8333, 0.5, 0.1197], ["N", 0.0, 0.8333, 0.1197], ["N", 1.0, 0.3333, 0.1197], ["Ga", 0.1667, 0.6667, 0.1598], ["Ga", 0.3333, 1.0, 0.1598], ["Ga", 0.1667, 0.1667, 0.1598], ["Ga", 0.3333, 0.5, 0.1598], ["Ga", 0.5, 0.8333, 0.1598], ["Ga", 0.5, 0.3333, 0.1598], ["Ga", 0.6667, 0.6667, 0.1598], ["Ga", 0.8333, 1.0, 0.1598], ["Ga", 0.6667, 0.1667, 0.1598], ["Ga", 0.8333, 0.5, 0.1598], ["Ga", 0.0, 0.8333, 0.1598], ["Ga", 1.0, 0.3333, 0.1598], ["N", 0.0, 0.5, 0.173], ["N", 0.1667, 0.8333, 0.173], ["N", 0.0, 0.0, 0.173], ["N", 0.1667, 0.3333, 0.173], ["N", 0.3333, 0.6667, 0.173], ["N", 0.3333, 0.1667, 0.173], ["N", 0.5, 0.5, 0.173], ["N", 0.6667, 0.8333, 0.173], ["N", 0.5, 0.0, 0.173], ["N", 0.6667, 0.3333, 0.173], ["N", 0.8333, 0.6667, 0.173], ["N", 0.8333, 0.1667, 0.173], ["Ga", 0.0, 0.5, 0.2131], ["Ga", 0.1667, 0.8333, 0.2131], ["Ga", 0.0, 0.0, 0.2131], ["Ga", 0.1667, 0.3333, 0.2131], ["Ga", 0.3333, 0.6667, 0.2131], ["Ga", 0.3333, 0.1667, 0.2131], ["Ga", 0.5, 0.5, 0.2131], ["Ga", 0.6667, 0.8333, 0.2131], ["Ga", 0.5, 0.0, 0.2131], ["Ga", 0.6667, 0.3333, 0.2131], ["Ga", 0.8333, 0.6667, 0.2131], ["Ga", 0.8333, 0.1667, 0.2131], ["N", 0.1667, 0.6667, 0.2263], ["N", 0.3333, 1.0, 0.2263], ["N", 0.1667, 0.1667, 0.2263], ["N", 0.3333, 0.5, 0.2263], ["N", 0.5, 0.8333, 0.2263], ["N", 0.5, 0.3333, 0.2263], ["N", 0.6667, 0.6667, 0.2263], ["N", 0.8333, 1.0, 0.2263], ["N", 0.6667, 0.1667, 0.2263], ["N", 0.8333, 0.5, 0.2263], ["N", 0.0, 0.8333, 0.2263], ["N", 1.0, 0.3333, 0.2263], ["H", 0.3333, 1.0, 0.2472], ["H", 0.1667, 0.1667, 0.2472], ["H", 0.3333, 0.5, 0.2472], ["H", 0.5, 0.8333, 0.2472], ["H", 0.6667, 0.6667, 0.2472], ["H", 0.6667, 0.1667, 0.2472], ["H", 0.8333, 0.5, 0.2472], ["H", 0.0, 0.8333, 0.2472], ["H", 1.0, 0.3333, 0.2472], ["O", 0.8568, 0.4125, 0.6908], ["Y", 0.2327, 0.739, 0.6418], ["Y", 0.6249, 0.549, 0.8246], ["O", 0.4488, 0.0548, 0.786], ["O", 0.8297, 0.1728, 0.9641], ["Y", 0.4707, 0.9847, 0.7044], ["In", 0.1776, 0.1636, 0.6298], ["O", 0.1938, 0.9972, 0.8122], ["O", 0.954, 0.5275, 0.909], ["N", 0.7501, 0.5238, 0.9659], ["In", 0.6718, 0.8686, 0.8158], ["In", 0.5077, 0.9367, 0.8801], ["Y", 0.0587, 0.6145, 0.6983], ["O", 0.4366, 0.5892, 0.7245], ["O", 0.1844, 0.7634, 0.781], ["In", 0.294, 0.5079, 0.6925], ["In", 0.925, 0.2358, 0.798], ["O", 0.5155, 0.006, 0.6181], ["In", 0.4183, 0.4144, 0.8747], ["O", 0.3359, 0.0605, 0.7296], ["Y", 0.6399, 0.5834, 0.9327], ["N", 0.7887, 0.0269, 0.7878], ["O", 0.9799, 0.6173, 0.7395], ["O", 0.1713, 0.849, 0.6138], ["O", 0.6607, 0.9386, 0.8545], ["O", 0.0379, 0.4718, 0.8038], ["O", 0.9979, 0.9984, 0.6126], ["O", 0.9675, 0.1108, 0.7234], ["O", 0.7932, 0.8608, 0.6648], ["O", 0.014, 0.6863, 0.6593], ["In", 0.6101, 0.0247, 0.7701], ["Y", 0.1823, 0.321, 0.7437], ["O", 0.349, 0.1697, 0.6127], ["O", 0.9989, 0.0151, 0.8703], ["O", 0.6847, 0.3828, 0.8517], ["O", 0.2754, 0.6709, 0.8448], ["O", 0.4619, 0.4945, 0.9608], ["Y", 0.7612, 0.8282, 0.878], ["O", 0.8424, 0.7535, 0.9138], ["In", 0.9576, 0.0427, 0.6825], ["In", 0.2992, 0.1454, 0.6923], ["O", 0.468, 0.6143, 0.6651], ["N", 0.1146, 0.8194, 0.959], ["O", 0.3303, 0.2119, 0.8569], ["In", 0.8681, 0.45, 0.8262], ["O", 0.7717, 0.759, 0.7264], ["Y", 0.662, 0.6647, 0.6376], ["O", 0.6027, 0.6032, 0.8701], ["O", 0.7454, 0.25, 0.8085], ["O", 0.6181, 0.8603, 0.908], ["In", 0.0952, 0.5541, 0.7635], ["In", 0.0023, 0.3247, 0.9423], ["O", 0.511, 0.3266, 0.8019], ["In", 0.842, 0.5141, 0.6379], ["Y", 0.1965, 0.9575, 0.7659], ["Y", 0.8439, 0.9397, 0.7516], ["O", 0.2979, 0.8622, 0.8986], ["O", 0.038, 0.4973, 0.9647], ["In", 0.2331, 0.5036, 0.8195], ["O", 0.9812, 0.3114, 0.7579], ["In", 0.5536, 0.1962, 0.827], ["O", 0.7055, 0.5416, 0.667], ["N", 0.8453, 0.8661, 0.9718], ["In", 0.5193, 0.188, 0.6349], ["Y", 0.7001, 0.9991, 0.6397], ["O", 0.9677, 0.4136, 0.8609], ["In", 0.9976, 0.3369, 0.6372], ["Y", 0.0371, 0.2283, 0.8717], ["Y", 0.6782, 0.04, 0.9332], ["Y", 0.7816, 0.3395, 0.8892], ["In", 0.4757, 0.6771, 0.7634], ["N", 0.4976, 0.1829, 0.6788], ["O", 0.5093, 0.3906, 0.9116], ["O", 0.0867, 0.7801, 0.8523], ["Y", 0.3134, 0.2885, 0.9353], ["O", 0.8449, 0.1714, 0.614], ["O", 0.9689, 0.8627, 0.7716], ["O", 0.2701, 0.5153, 0.7753], ["O", 0.8447, 0.6833, 0.614], ["Y", 0.4957, 0.2433, 0.7581], ["O", 0.3403, 0.6854, 0.6118], ["In", 0.338, 0.5182, 0.6298], ["O", 0.125, 0.4742, 0.7196], ["O", 0.6377, 0.6718, 0.7847], ["Y", 0.8696, 0.2572, 0.7156], ["O", 0.2245, 0.3496, 0.896], ["O", 0.4269, 0.0148, 0.8488], ["O", 0.1821, 0.0452, 0.9174], ["O", 0.1672, 0.5172, 0.6613], ["O", 0.5919, 0.873, 0.7397], ["O", 0.6117, 0.9476, 0.6819], ["O", 0.6102, 0.1312, 0.9021], ["O", 0.0169, 0.5159, 0.6157], ["Y", 0.2793, 0.2322, 0.8136], ["Y", 0.2002, 0.0016, 0.8723], ["In", 0.3084, 0.9633, 0.9387], ["O", 0.2591, 0.305, 0.7029], ["Y", 0.9769, 0.8127, 0.8167], ["N", 0.1275, 0.0354, 0.6657], ["O", 0.8964, 0.2223, 0.9072], ["O", 0.3899, 0.4613, 0.8307], ["O", 0.4808, 0.8162, 0.796], ["O", 0.3507, 0.1511, 0.962], ["In", 0.654, 0.3849, 0.6944], ["In", 0.954, 0.6116, 0.9463], ["In", 0.9904, 0.9081, 0.9392], ["O", 0.2646, 0.2045, 0.7672], ["O", 0.7855, 0.7834, 0.8335], ["O", 0.0967, 0.2709, 0.8249], ["O", 0.6358, 0.4294, 0.7356], ["O", 0.4875, 0.9772, 0.9592], ["N", 0.6922, 0.3453, 0.6166], ["N", 0.167, 0.3341, 0.6162], ["In", 0.012, 0.8513, 0.6374], ["O", 0.281, 0.7969, 0.6877], ["O", 0.835, 0.5913, 0.8037], ["Y", 0.1273, 0.6465, 0.8772], ["O", 0.6633, 0.8321, 0.6128], ["Y", 0.3177, 0.8508, 0.8167], ["Y", 0.7966, 0.6248, 0.7558], ["Y", 0.6153, 0.7618, 0.6996], ["O", 0.5011, 0.5048, 0.6122], ["O", 0.1513, 0.2966, 0.9617], ["O", 0.9047, 0.1925, 0.671], ["O", 0.6459, 0.16, 0.7355]]}, "structure_after_r2scan": {"lattice_angstrom": [[9.567, 5.524, 0.0], [-9.567, 5.524, 0.0], [0.0, 0.0, 48.745]], "sites_fractional": [["Ga", 0.003, 0.5017, 0.577], ["Ga", 0.1688, 0.836, 0.576], ["Ga", 0.9973, 0.9972, 0.5745], ["Ga", 0.1658, 0.3313, 0.576], ["Ga", 0.3354, 0.6698, 0.5744], ["Ga", 0.339, 0.1672, 0.5747], ["Ga", 0.5014, 0.4978, 0.5743], ["Ga", 0.6665, 0.8328, 0.5755], ["Ga", 0.5034, 0.9995, 0.5784], ["Ga", 0.6729, 0.335, 0.5782], ["Ga", 0.8358, 0.668, 0.5751], ["Ga", 0.8336, 0.1667, 0.5761], ["N", 0.1668, 0.668, 0.5627], ["N", 0.3378, 0.9993, 0.5631], ["N", 0.1686, 0.1658, 0.5628], ["N", 0.3327, 0.4993, 0.5625], ["N", 0.5018, 0.8358, 0.5625], ["N", 0.5051, 0.3333, 0.5623], ["N", 0.6688, 0.6669, 0.5623], ["N", 0.8329, 0.0, 0.5622], ["N", 0.6667, 0.1657, 0.5632], ["N", 0.8372, 0.5018, 0.5632], ["N", 0.0018, 0.8331, 0.5621], ["N", 0.001, 0.3345, 0.5631], ["Ga", 0.166, 0.6666, 0.5226], ["Ga", 0.3346, 0.9996, 0.5228], ["Ga", 0.1671, 0.1669, 0.5225], ["Ga", 0.333, 0.4997, 0.5224], ["Ga", 0.5006, 0.8348, 0.5226], ["Ga", 0.5015, 0.3333, 0.5225], ["Ga", 0.6673, 0.6671, 0.5223], ["Ga", 0.833, 0.0003, 0.5224], ["Ga", 0.6661, 0.1663, 0.5232], ["Ga", 0.8335, 0.4996, 0.5229], ["Ga", 0.0004, 0.8331, 0.5223], ["Ga", 0.9999, 0.3336, 0.5228], ["N", 0.0, 0.5, 0.5092], ["N", 0.1667, 0.8333, 0.5092], ["N", 0.0, 0.0, 0.5092], ["N", 0.1667, 0.3333, 0.5092], ["N", 0.3333, 0.6667, 0.5092], ["N", 0.3333, 0.1667, 0.5092], ["N", 0.5, 0.5, 0.5092], ["N", 0.6667, 0.8333, 0.5092], ["N", 0.5, 0.0, 0.5092], ["N", 0.6667, 0.3333, 0.5092], ["N", 0.8333, 0.6667, 0.5092], ["N", 0.8333, 0.1667, 0.5092], ["Ga", 0.0, 0.5, 0.469], ["Ga", 0.1667, 0.8333, 0.469], ["Ga", 0.0, 0.0, 0.469], ["Ga", 0.1667, 0.3333, 0.469], ["Ga", 0.3333, 0.6667, 0.469], ["Ga", 0.3333, 0.1667, 0.469], ["Ga", 0.5, 0.5, 0.469], ["Ga", 0.6667, 0.8333, 0.469], ["Ga", 0.5, 0.0, 0.469], ["Ga", 0.6667, 0.3333, 0.469], ["Ga", 0.8333, 0.6667, 0.469], ["Ga", 0.8333, 0.1667, 0.469], ["N", 0.1667, 0.6667, 0.4559], ["N", 0.3333, 1.0, 0.4559], ["N", 0.1667, 0.1667, 0.4559], ["N", 0.3333, 0.5, 0.4559], ["N", 0.5, 0.8333, 0.4559], ["N", 0.5, 0.3333, 0.4559], ["N", 0.6667, 0.6667, 0.4559], ["N", 0.8333, 1.0, 0.4559], ["N", 0.6667, 0.1667, 0.4559], ["N", 0.8333, 0.5, 0.4559], ["N", 0.0, 0.8333, 0.4559], ["N", 1.0, 0.3333, 0.4559], ["Ga", 0.1667, 0.6667, 0.4158], ["Ga", 0.3333, 1.0, 0.4158], ["Ga", 0.1667, 0.1667, 0.4158], ["Ga", 0.3333, 0.5, 0.4158], ["Ga", 0.5, 0.8333, 0.4158], ["Ga", 0.5, 0.3333, 0.4158], ["Ga", 0.6667, 0.6667, 0.4158], ["Ga", 0.8333, 1.0, 0.4158], ["Ga", 0.6667, 0.1667, 0.4158], ["Ga", 0.8333, 0.5, 0.4158], ["Ga", 0.0, 0.8333, 0.4158], ["Ga", 1.0, 0.3333, 0.4158], ["N", 0.0, 0.5, 0.4026], ["N", 0.1667, 0.8333, 0.4026], ["N", 0.0, 0.0, 0.4026], ["N", 0.1667, 0.3333, 0.4026], ["N", 0.3333, 0.6667, 0.4026], ["N", 0.3333, 0.1667, 0.4026], ["N", 0.5, 0.5, 0.4026], ["N", 0.6667, 0.8333, 0.4026], ["N", 0.5, 0.0, 0.4026], ["N", 0.6667, 0.3333, 0.4026], ["N", 0.8333, 0.6667, 0.4026], ["N", 0.8333, 0.1667, 0.4026], ["Ga", 0.0, 0.5, 0.3625], ["Ga", 0.1667, 0.8333, 0.3625], ["Ga", 0.0, 0.0, 0.3625], ["Ga", 0.1667, 0.3333, 0.3625], ["Ga", 0.3333, 0.6667, 0.3625], ["Ga", 0.3333, 0.1667, 0.3625], ["Ga", 0.5, 0.5, 0.3625], ["Ga", 0.6667, 0.8333, 0.3625], ["Ga", 0.5, 0.0, 0.3625], ["Ga", 0.6667, 0.3333, 0.3625], ["Ga", 0.8333, 0.6667, 0.3625], ["Ga", 0.8333, 0.1667, 0.3625], ["N", 0.1667, 0.6667, 0.3493], ["N", 0.3333, 1.0, 0.3493], ["N", 0.1667, 0.1667, 0.3493], ["N", 0.3333, 0.5, 0.3493], ["N", 0.5, 0.8333, 0.3493], ["N", 0.5, 0.3333, 0.3493], ["N", 0.6667, 0.6667, 0.3493], ["N", 0.8333, 1.0, 0.3493], ["N", 0.6667, 0.1667, 0.3493], ["N", 0.8333, 0.5, 0.3493], ["N", 0.0, 0.8333, 0.3493], ["N", 1.0, 0.3333, 0.3493], ["H", 0.3333, 1.0, 0.3284], ["H", 0.1667, 0.1667, 0.3284], ["H", 0.3333, 0.5, 0.3284], ["H", 0.5, 0.8333, 0.3284], ["H", 0.6667, 0.6667, 0.3284], ["H", 0.6667, 0.1667, 0.3284], ["H", 0.8333, 0.5, 0.3284], ["H", 0.0, 0.8333, 0.3284], ["H", 1.0, 0.3333, 0.3284], ["Ga", 0.0062, 0.4988, 0.0026], ["Ga", 0.1551, 0.8318, 0.9972], ["Ga", 0.9818, 0.9951, 0.9967], ["Ga", 0.1623, 0.3258, 0.9985], ["Ga", 0.3322, 0.6672, 0.0061], ["Ga", 0.3361, 0.162, 0.999], ["Ga", 0.493, 0.4985, 0.9978], ["Ga", 0.6772, 0.8371, 0.0034], ["Ga", 0.4998, 0.0021, 0.9968], ["Ga", 0.6787, 0.3616, 0.9968], ["Ga", 0.8257, 0.6533, 0.9989], ["Ga", 0.8281, 0.1736, 0.0003], ["N", 0.1692, 0.6735, 0.0137], ["N", 0.33, 0.9925, 0.0119], ["N", 0.1633, 0.1589, 0.0112], ["N", 0.3271, 0.4967, 0.0128], ["N", 0.5046, 0.835, 0.0119], ["N", 0.5009, 0.3372, 0.0118], ["N", 0.6619, 0.6635, 0.0125], ["N", 0.8287, 0.0086, 0.0149], ["N", 0.6596, 0.1755, 0.011], ["N", 0.8434, 0.5011, 0.0159], ["N", 0.9886, 0.8295, 0.0119], ["N", 0.0015, 0.3297, 0.0139], ["Ga", 0.1652, 0.6684, 0.0539], ["Ga", 0.3325, 0.9985, 0.0521], ["Ga", 0.1658, 0.1647, 0.0519], ["Ga", 0.3324, 0.4973, 0.0534], ["Ga", 0.5019, 0.8359, 0.0536], ["Ga", 0.5008, 0.3334, 0.0522], ["Ga", 0.6664, 0.6651, 0.0532], ["Ga", 0.8347, 0.0024, 0.0541], ["Ga", 0.6653, 0.1689, 0.0518], ["Ga", 0.8337, 0.4995, 0.0543], ["Ga", 0.9982, 0.8328, 0.052], ["Ga", 0.0003, 0.3323, 0.0534], ["N", 0.0, 0.5, 0.0664], ["N", 0.1667, 0.8333, 0.0664], ["N", 0.0, 0.0, 0.0664], ["N", 0.1667, 0.3333, 0.0664], ["N", 0.3333, 0.6667, 0.0664], ["N", 0.3333, 0.1667, 0.0664], ["N", 0.5, 0.5, 0.0664], ["N", 0.6667, 0.8333, 0.0664], ["N", 0.5, 0.0, 0.0664], ["N", 0.6667, 0.3333, 0.0664], ["N", 0.8333, 0.6667, 0.0664], ["N", 0.8333, 0.1667, 0.0664], ["Ga", 0.0, 0.5, 0.1066], ["Ga", 0.1667, 0.8333, 0.1066], ["Ga", 0.0, 0.0, 0.1066], ["Ga", 0.1667, 0.3333, 0.1066], ["Ga", 0.3333, 0.6667, 0.1066], ["Ga", 0.3333, 0.1667, 0.1066], ["Ga", 0.5, 0.5, 0.1066], ["Ga", 0.6667, 0.8333, 0.1066], ["Ga", 0.5, 0.0, 0.1066], ["Ga", 0.6667, 0.3333, 0.1066], ["Ga", 0.8333, 0.6667, 0.1066], ["Ga", 0.8333, 0.1667, 0.1066], ["N", 0.1667, 0.6667, 0.1197], ["N", 0.3333, 1.0, 0.1197], ["N", 0.1667, 0.1667, 0.1197], ["N", 0.3333, 0.5, 0.1197], ["N", 0.5, 0.8333, 0.1197], ["N", 0.5, 0.3333, 0.1197], ["N", 0.6667, 0.6667, 0.1197], ["N", 0.8333, 1.0, 0.1197], ["N", 0.6667, 0.1667, 0.1197], ["N", 0.8333, 0.5, 0.1197], ["N", 0.0, 0.8333, 0.1197], ["N", 1.0, 0.3333, 0.1197], ["Ga", 0.1667, 0.6667, 0.1598], ["Ga", 0.3333, 1.0, 0.1598], ["Ga", 0.1667, 0.1667, 0.1598], ["Ga", 0.3333, 0.5, 0.1598], ["Ga", 0.5, 0.8333, 0.1598], ["Ga", 0.5, 0.3333, 0.1598], ["Ga", 0.6667, 0.6667, 0.1598], ["Ga", 0.8333, 1.0, 0.1598], ["Ga", 0.6667, 0.1667, 0.1598], ["Ga", 0.8333, 0.5, 0.1598], ["Ga", 0.0, 0.8333, 0.1598], ["Ga", 1.0, 0.3333, 0.1598], ["N", 0.0, 0.5, 0.173], ["N", 0.1667, 0.8333, 0.173], ["N", 0.0, 0.0, 0.173], ["N", 0.1667, 0.3333, 0.173], ["N", 0.3333, 0.6667, 0.173], ["N", 0.3333, 0.1667, 0.173], ["N", 0.5, 0.5, 0.173], ["N", 0.6667, 0.8333, 0.173], ["N", 0.5, 0.0, 0.173], ["N", 0.6667, 0.3333, 0.173], ["N", 0.8333, 0.6667, 0.173], ["N", 0.8333, 0.1667, 0.173], ["Ga", 0.0, 0.5, 0.2131], ["Ga", 0.1667, 0.8333, 0.2131], ["Ga", 0.0, 0.0, 0.2131], ["Ga", 0.1667, 0.3333, 0.2131], ["Ga", 0.3333, 0.6667, 0.2131], ["Ga", 0.3333, 0.1667, 0.2131], ["Ga", 0.5, 0.5, 0.2131], ["Ga", 0.6667, 0.8333, 0.2131], ["Ga", 0.5, 0.0, 0.2131], ["Ga", 0.6667, 0.3333, 0.2131], ["Ga", 0.8333, 0.6667, 0.2131], ["Ga", 0.8333, 0.1667, 0.2131], ["N", 0.1667, 0.6667, 0.2263], ["N", 0.3333, 1.0, 0.2263], ["N", 0.1667, 0.1667, 0.2263], ["N", 0.3333, 0.5, 0.2263], ["N", 0.5, 0.8333, 0.2263], ["N", 0.5, 0.3333, 0.2263], ["N", 0.6667, 0.6667, 0.2263], ["N", 0.8333, 1.0, 0.2263], ["N", 0.6667, 0.1667, 0.2263], ["N", 0.8333, 0.5, 0.2263], ["N", 0.0, 0.8333, 0.2263], ["N", 1.0, 0.3333, 0.2263], ["H", 0.3333, 1.0, 0.2472], ["H", 0.1667, 0.1667, 0.2472], ["H", 0.3333, 0.5, 0.2472], ["H", 0.5, 0.8333, 0.2472], ["H", 0.6667, 0.6667, 0.2472], ["H", 0.6667, 0.1667, 0.2472], ["H", 0.8333, 0.5, 0.2472], ["H", 0.0, 0.8333, 0.2472], ["H", 1.0, 0.3333, 0.2472], ["O", 0.8437, 0.395, 0.6907], ["Y", 0.2224, 0.7242, 0.6422], ["Y", 0.6147, 0.5351, 0.8215], ["O", 0.4199, 0.0182, 0.7832], ["O", 0.8189, 0.1936, 0.9631], ["Y", 0.4587, 0.9687, 0.7054], ["In", 0.1709, 0.1549, 0.6304], ["O", 0.1844, 0.9776, 0.8138], ["O", 0.9632, 0.486, 0.913], ["N", 0.7549, 0.5314, 0.9665], ["In", 0.6656, 0.8561, 0.8188], ["In", 0.497, 0.912, 0.8809], ["Y", 0.0497, 0.5951, 0.6983], ["O", 0.4251, 0.579, 0.7245], ["O", 0.1496, 0.7364, 0.7849], ["In", 0.282, 0.489, 0.6932], ["In", 0.9083, 0.214, 0.7996], ["O", 0.5137, 0.0009, 0.6175], ["In", 0.4272, 0.3962, 0.8739], ["O", 0.3199, 0.0433, 0.7295], ["Y", 0.6418, 0.596, 0.933], ["N", 0.7746, 0.0063, 0.7892], ["O", 0.9683, 0.5958, 0.7395], ["O", 0.167, 0.8384, 0.614], ["O", 0.6489, 0.8944, 0.8597], ["O", 0.0188, 0.444, 0.8057], ["O", 0.9966, 0.9899, 0.6123], ["O", 0.9517, 0.0925, 0.7244], ["O", 0.7818, 0.8505, 0.6657], ["O", 0.0053, 0.6728, 0.6596], ["In", 0.5975, 0.0067, 0.7716], ["Y", 0.1615, 0.2977, 0.7444], ["O", 0.3432, 0.1638, 0.6129], ["O", 0.0026, 0.9952, 0.872], ["O", 0.6804, 0.3519, 0.8569], ["O", 0.2619, 0.6452, 0.8452], ["O", 0.4637, 0.4943, 0.9609], ["Y", 0.7759, 0.7983, 0.8782], ["O", 0.8755, 0.7232, 0.9144], ["In", 0.9481, 0.0298, 0.6833], ["In", 0.2893, 0.1304, 0.6925], ["O", 0.4585, 0.6017, 0.6658], ["N", 0.123, 0.8191, 0.9581], ["O", 0.3541, 0.1944, 0.855], ["In", 0.8496, 0.4207, 0.8288], ["O", 0.7613, 0.7433, 0.7261], ["Y", 0.6572, 0.659, 0.638], ["O", 0.6096, 0.5829, 0.866], ["O", 0.7216, 0.2196, 0.8109], ["O", 0.6599, 0.804, 0.9158], ["In", 0.0726, 0.5296, 0.7656], ["In", 0.0014, 0.3353, 0.9421], ["O", 0.5025, 0.3045, 0.8019], ["In", 0.834, 0.5039, 0.6379], ["Y", 0.1881, 0.941, 0.7666], ["Y", 0.8299, 0.9183, 0.7529], ["O", 0.2962, 0.8342, 0.8987], ["O", 0.044, 0.5075, 0.9659], ["In", 0.2171, 0.4767, 0.8204], ["O", 0.962, 0.2917, 0.7591], ["In", 0.5346, 0.184, 0.8321], ["O", 0.6948, 0.5285, 0.6668], ["N", 0.883, 0.9532, 0.9625], ["In", 0.5132, 0.1792, 0.6349], ["Y", 0.6937, 0.9932, 0.6402], ["O", 0.9597, 0.387, 0.8623], ["In", 0.9922, 0.327, 0.6373], ["Y", 0.0363, 0.2082, 0.8733], ["Y", 0.7158, 0.0074, 0.9358], ["Y", 0.7794, 0.3037, 0.8926], ["In", 0.4614, 0.659, 0.764], ["N", 0.4872, 0.1673, 0.6788], ["O", 0.5142, 0.3969, 0.9124], ["O", 0.0778, 0.7559, 0.8535], ["Y", 0.3189, 0.2891, 0.9357], ["O", 0.8406, 0.1622, 0.6138], ["O", 0.9576, 0.8419, 0.7715], ["O", 0.2528, 0.4983, 0.7757], ["O", 0.8388, 0.6758, 0.6142], ["Y", 0.4857, 0.2228, 0.7584], ["O", 0.3342, 0.6757, 0.6122], ["In", 0.3333, 0.5084, 0.6301], ["O", 0.107, 0.4466, 0.7194], ["O", 0.6264, 0.6482, 0.7824], ["Y", 0.8549, 0.2405, 0.716], ["O", 0.2321, 0.3318, 0.8937], ["O", 0.4204, 0.9857, 0.8489], ["O", 0.2079, 0.0403, 0.9152], ["O", 0.1567, 0.504, 0.6621], ["O", 0.5784, 0.8569, 0.7405], ["O", 0.6028, 0.9391, 0.6826], ["O", 0.6203, 0.088, 0.9038], ["O", 0.0114, 0.5069, 0.6158], ["Y", 0.2681, 0.2108, 0.8136], ["Y", 0.2017, 0.9806, 0.8714], ["In", 0.3222, 0.9577, 0.9392], ["O", 0.2467, 0.2873, 0.704], ["Y", 0.9745, 0.7804, 0.8155], ["N", 0.1175, 0.0226, 0.6658], ["O", 0.9034, 0.1952, 0.9086], ["O", 0.3787, 0.4386, 0.83], ["O", 0.4737, 0.7952, 0.7978], ["O", 0.3561, 0.15, 0.9618], ["In", 0.6423, 0.3709, 0.694], ["In", 0.9531, 0.6122, 0.9448], ["In", 0.0102, 0.9125, 0.9368], ["O", 0.2496, 0.1839, 0.7681], ["O", 0.7878, 0.7707, 0.8312], ["O", 0.0847, 0.2452, 0.8253], ["O", 0.6227, 0.4097, 0.7354], ["O", 0.4984, 0.9652, 0.9592], ["N", 0.6862, 0.3364, 0.6164], ["N", 0.1624, 0.326, 0.6161], ["In", 0.0073, 0.8409, 0.6375], ["O", 0.2708, 0.7804, 0.6885], ["O", 0.8183, 0.5583, 0.8037], ["Y", 0.1202, 0.6218, 0.8785], ["O", 0.661, 0.8276, 0.613], ["Y", 0.3073, 0.8267, 0.8169], ["Y", 0.7836, 0.6052, 0.755], ["Y", 0.6042, 0.7513, 0.7], ["O", 0.4986, 0.5023, 0.6119], ["O", 0.1559, 0.3076, 0.9603], ["O", 0.896, 0.1792, 0.6709], ["O", 0.6326, 0.1434, 0.737]]}, "definitions": "The barrier for holes is the channel's valence edge less the insulator's, and that for electrons is the insulator's conduction edge less the channel's. By our own rule, the glass's valence edge passes over one filled level for every 20 anions, which in oxides usually puts it 0.2 to 0.7 eV under the highest, and with nitrogen can put it further. Its conduction edge passes over up to as many empty levels that are spread over fewer than ten atoms.", "run_times": ["r²SCAN and HSE06 on the channel's crystal (4 atoms): 11 s on 16 vCPUs (Intel Xeon).", "melt, quench and vibrations of the glass with PET-MAD, 6 runs (107 atoms): 1,765 to 1,894 s each on 4 vCPUs (AMD EPYC).", "r²SCAN relaxation of the glass in the DFT code, 6 runs (107 atoms): 150 to 512 s each on 16 vCPUs (AMD EPYC, Intel Xeon).", "levels of the glass in the DFT code, once with HSE06 and twice with dielectric-dependent PBE0, 6 runs (107 atoms): 291 to 744 s each on 16 vCPUs (AMD EPYC, Intel Xeon).", "melt and quench of the insulator on the channel with PET-MAD, 10 runs (293 atoms): 664 to 1,502 s each on 16 vCPUs (AMD EPYC, Intel Xeon).", "r²SCAN relaxation of the stack in the DFT code, 10 runs (383 atoms): 499 to 1,535 s each on 16 vCPUs (Intel Xeon)."]}